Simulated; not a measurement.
{"formula": "Cs2AgAuBr2Cl4", "space_group": "I4/mmm", "property": "relaxed structure and formation energy", "method": {"name": "r²SCAN+rVV10", "program": "dft"}, "notes": ["A learned potential took the relaxation's first steps, and DFT finished it. No distortion of lower symmetry was looked for, except any that an order of spins or orbitals brings, so the crystal may be unstable against one.", "The values with spin–orbit coupling rest on a further run, with no atom moved. All the others leave it out.", "The hull is built from a list of measured and predicted phases of these elements, in the same method. Most of those were relaxed by a learned potential and then loosely by DFT, which in a few left the potential's cell as it was.", "In our tests the cohesive energies of 22 transition metals missed by 0.4 eV per atom on average, and a compound carries its elements' errors in proportion.", "Our list of phases has no other structure of this formula, so none was compared.", "r²SCAN+rVV10 puts Cu's and Ag's filled d levels too high, so such a compound's gap is typically 1 to 2 eV too narrow, and can close."], "caution": "Some of these results are doubtful; see the notes after them.", "structure": {"cell": {"a": 7.281, "c": 11.35}, "sites": [["Cs", "4d", 0, 0.5, 0.25], ["Ag", "2a", 0, 0, 0], ["Au", "2b", 0, 0, 0.5], ["Br", "4e", 0, 0, 0.2215], ["Cl", "8h", 0.2718, 0.2718, 0]], "relaxed_in": "r²SCAN+rVV10", "before_relaxation": {"source": "a calculated one from the Open Quantum Materials Database", "space_group": "I4/mmm", "cell": {"a": 7.453, "c": 11.653}, "sites": [["Cs", "4d", 0, 0.5, 0.25], ["Ag", "2a", 0, 0, 0], ["Au", "2b", 0, 0, 0.5], ["Br", "4e", 0, 0, 0.2171], ["Cl", "8h", 0.2752, 0.2752, 0]]}}, "values": {"formation_energy_eV_per_atom": -1.267, "energy_above_hull_meV_per_atom": 13, "cohesive_energy_eV_per_atom": 2.94, "band_gap_eV": 0.47, "gap_is_direct": false, "least_direct_gap_eV": 0.57, "density_g_per_cm3": 4.81, "volume_Å3_per_atom": 30.08, "magnetic_order": "none", "formation_energy_with_spin_orbit_eV_per_atom": -1.27, "band_gap_with_spin_orbit_eV": 0.49, "least_direct_gap_with_spin_orbit_eV": 0.59, "dimensions_of_bonding": 3, "is_polar": false, "nearest_neighbours_Å": {"Au–Cl": 2.35, "Ag–Br": 2.51, "Cs–Br": 3.65}, "neighbours": {"Cs": "4 Br at 3.65 Å and 8 Cl at 3.84 Å [CsBr₄Cl₈ cuboctahedron]", "Ag": "2 Br at 2.51 Å (180° apart) and 4 Cl at 2.80 Å [AgBr₂Cl₄ octahedron, uneven bonds]", "Au": "4 Cl at 2.35 Å and 2 Br at 3.16 Å [AuCl₄ square]", "Br": "1 Ag at 2.51 Å, 1 Au at 3.16 Å (Ag–Br–Au 180°) and 4 Cs at 3.65 Å", "Cl": "1 Au at 2.35 Å, 1 Ag at 2.80 Å (Au–Cl–Ag 180°) and 4 Cs at 3.84 Å"}, "lowest_mixture_of_other_formulas": [{"formula": "Cs2AgAuCl6", "space_group": "I4/mmm", "share_of_atoms": 0.667, "formation_energy_eV_per_atom": -1.382, "structure_is_from": "the Materials Project"}, {"formula": "Cs2AgAuBr6", "space_group": "I4/mmm", "share_of_atoms": 0.333, "formation_energy_eV_per_atom": -1.076, "structure_is_from": "OQMD"}], "energy_above_that_mixture_meV_per_atom": 13}, "notes_on_the_results": {"notes": ["With a gap as narrow as this crystal's, r²SCAN+rVV10 can put the wrong valley lowest, as it does in Ge.", "Through its 2 Br and 4 Cl, Ag shares corners with 6 Au. Through its 2 Br and 4 Cl, Au shares corners with 6 Ag. That count leaves out Cs.", "The formation energy is relative to bcc Cs, fcc Ag, fcc Au, solid Br₂ and Cl₂ molecules.", "No moments survive from a start with parallel spins.", "The band gap is indirect, from a point near k = (0.28, 0, 0) to a point near k = (0.5, 0, 0). At their nearest, the two edges' k-points lie 0.19 Å⁻¹ apart. The least direct gap lies at a point near k = (0.44, 0, 0). Here k is in the reciprocal axes of the conventional cell."], "on_the_method": {"known_error": "On compounds with a large volume per atom in our tests, it missed measured formation enthalpies by 0.06 eV per atom and volumes by 1.7% on average. Its competing phases and elements may have used any of our builds. Put on one zero, their energies agreed within 0.13 meV per atom in nine of ten, but about one magnetic run in fifty ended in another state."}}, "run_times": {"relaxation_and_ground_state": ["The learned potential PET-MAD, first guess at the structure, which DFT may not use (10 atoms): 11 s on 4 vCPUs (AMD EPYC).", "r²SCAN+rVV10 single point, 4 runs (10 atoms): from 12 s (3×3×3 k-mesh, spin-polarised) to 20 s (128 k-points) on 4 vCPUs (Intel Xeon), summing to 62 s.", "r²SCAN+rVV10 relaxation (10 atoms, 75 k-points, 5 steps): 11 s on 16 vCPUs (Intel Xeon).", "r²SCAN+rVV10 single point with band energies (10 atoms, 75 k-points, bands at 62 k-points): 13 s on 16 vCPUs (Intel Xeon).", "r²SCAN+rVV10 single point with band energies (10 atoms, 75 k-points, bands at 24 k-points): 23 s on 4 vCPUs (Intel Xeon).", "r²SCAN+rVV10+SOC single point with band energies (10 atoms, 75 k-points, bands at 11 k-points): 12 s on 16 vCPUs (Intel Xeon).", "Together these used 16 vCPU-minutes."]}}